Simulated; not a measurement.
{"formula": "Ca2ScRh5Ge2", "space_group": "P4/mbm", "property": "orbital make-up of the electronic states", "method": {"name": "r²SCAN, with Löwdin's projections of the states", "program": "our DFT code", "known_error": "In our tests on 61 crystals, our DFT code and VASP agreed within 0.05 eV on a centre and 1 point on a share nine times in ten, but another choice of orbitals often changes a share by 10 to 60% of itself, and typically moves a centre by 0.1 eV, or by 0.3 for an early metal's d and 0.7 for a metal's p."}, "notes": ["Our DFT code projects the states on free atoms' orbitals, made orthogonal by Löwdin's method, and our own script averages over energy, so counts and shares are approximate.", "A shell's centre is the mean energy of the middle 80% of its filled states, over all its element's atoms, and its marks are the means around their 10% and 90% points. Its count includes its share of the bonds, so a formally empty shell has one too.", "Energies are from the Fermi level, and states are counted down to −12 eV, or −17 for Sc 3d, Ge 4s and Ge 4p. A shell may have gaps between its marks, so its centre is a mean and needn't be a level. Weight in a distant band can pull a mark far out, and the centre too.", "Densities of states are of both spins, and are converged to about 5%, except beside narrow peaks and in dips. Those at the Fermi level are averaged over about 0.1 eV, so beside a steep edge they take in its tail.", "The rest of the states lies in shells that aren't named, such as most elements' outer s, or in no orbital, as between the atoms. Most metals' empty p shells aren't projected on, so their neighbours' counts and shares take in part of that weight.", "The empty d shell of Ca is projected on for the shares, and not for the counts.", "The d shells of Ca and Sc are wide enough to take in part of the neighbours' states, so their weight in the filled states and at the Fermi level can be too high."], "structure": {"cell": {"a": 10.059, "c": 3.396}, "sites": [["Ca", "4g", 0.1726, 0.6726, 0], ["Sc", "2a", 0, 0, 0], ["Rh", "2c", 0, 0.5, 0.5], ["Rh", "8j", 0.068, 0.21, 0.5], ["Ge", "4g", 0.374, 0.874, 0]], "relaxed_in": "r²SCAN", "starting_structure": "a calculated one from the Alexandria database"}, "values": {"filled_shells": {"Sc 3d": {"electrons_per_atom": 1.7, "centre_eV": -2.07, "lower_mark_eV": -3.7, "upper_mark_eV": -0.4}, "Rh 4d": {"electrons_per_atom": 8.6, "centre_eV": -2.37, "lower_mark_eV": -4.3, "upper_mark_eV": -1.1}, "Ge 4s": {"electrons_per_atom": 1.4, "centre_eV": -9.66, "lower_mark_eV": -10.7, "upper_mark_eV": -4.9}, "Ge 4p": {"electrons_per_atom": 2.9, "centre_eV": -4.01, "lower_mark_eV": -5.5, "upper_mark_eV": -1.0}}, "states_at_the_fermi_level_per_eV_per_atom": 0.33, "mean_states_per_eV_per_atom_in_ranges_from_the_fermi_level": {"−1.5 to 0 eV": 0.76, "−0.3 to 0 eV": 0.44, "0 to 0.3 eV": 0.29, "0 to 1.5 eV": 0.45}, "shares_at_the_fermi_level_percent": {"Rh 4d": 46, "Ge 4p": 16, "Ca 3d": 10, "Sc 3d": 9, "Ge 4s": 2, "the rest": 18}, "states_at_the_fermi_level_per_eV_per_atom_of_its_element": {"Ca 3d": 0.16, "Sc 3d": 0.29, "Rh 4d": 0.31, "Ge 4s": 0.04, "Ge 4p": 0.26}}, "ground_state": {"method": "r²SCAN", "program": "our DFT code", "energy_above_hull_meV_per_atom": 73, "magnetic_order": "none"}, "notes_on_the_results": {"notes": ["Within 1.5 eV of the Fermi level the density of states, per eV and atom and averaged over about 0.1 eV, is highest (1.64) at the lower end of that range. Within 1.5 eV of the Fermi level it is lowest (0.28) at +0.20 eV."]}, "run_times": {"this_property": ["Our DFT code, r²SCAN single point with density of states, 2 runs (20 atoms, 176 k-points, 931-point k-mesh for the density of states): 79 s to 1.8 min each on 16 vCPUs (Intel Xeon).", "Of these, the runs added for the analysis of the shells (methods run: r²SCAN) used 21 vCPU-minutes.", "Of these, the runs added for the analysis of the Fermi level (methods run: r²SCAN) used 28 vCPU-minutes.", "A calculation may also rest on runs that weren't added for it."]}}